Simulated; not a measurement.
{"formula": "ScZr2Ru2", "space_group": "Cmcm", "property": "electric field gradients and quadrupole couplings", "method": {"name": "r²SCAN", "program": "dft", "known_error": "In our tests on 74 crystals, 83 quadrupole couplings of various elements lay typically 10% from the measured ones, and within 25% four times in five, though small ones can be far off."}, "notes": ["The gradients are for atoms at rest. Vzz is the tensor's principal value of largest size. A coupling is the size of eQVzz/h, for the isotope's tabulated quadrupole moment Q (Stone, IAEA, INDC(NDS)-0833, 2021). A site's number counts its element's sites in the structure's order."], "caution": "Some of these results are doubtful; see the notes after them.", "values": {"sites": {"Sc": {"Vzz_1e21_V_per_m2": -1.58, "asymmetry": 0.23, "Vzz_axis": "along c", "isotope": "45Sc", "quadrupole_coupling_size_MHz": 8.42, "highest_NQR_line_MHz": 1.79}, "Zr1": {"Vzz_1e21_V_per_m2": 10.2, "asymmetry": 0.12, "isotope": "91Zr", "quadrupole_coupling_size_MHz": 43.3, "highest_NQR_line_MHz": 13.0}, "Zr2": {"Vzz_1e21_V_per_m2": -0.31, "asymmetry": 0.63, "isotope": "91Zr", "quadrupole_coupling_size_MHz": 1.33, "highest_NQR_line_MHz": 0.375}, "Ru1": {"Vzz_1e21_V_per_m2": 4.53, "asymmetry": 0.75, "isotope": "101Ru", "quadrupole_coupling_size_MHz": 50.4, "highest_NQR_line_MHz": 13.9}, "Ru2": {"Vzz_1e21_V_per_m2": -1.51, "asymmetry": 0.29, "isotope": "101Ru", "quadrupole_coupling_size_MHz": 16.8, "highest_NQR_line_MHz": 4.96}}}, "structure": {"cell": {"a": 3.283, "b": 23.525, "c": 4.725}, "sites": [["Sc", "4c", 0, 0.1424, 0.25], ["Zr", "4c", 0, 0.7665, 0.25], ["Zr", "4c", 0, 0.9513, 0.25], ["Ru", "4c", 0, 0.3562, 0.25], ["Ru", "4c", 0, 0.5468, 0.25]], "relaxed_in": "r²SCAN", "starting_structure": "a calculated one from the Alexandria database"}, "ground_state": {"method": "r²SCAN", "program": "dft", "energy_above_hull_meV_per_atom": 26, "magnetic_order": "none"}, "notes_on_the_results": {"notes": ["At Zr1, Zr2, Ru1 and Ru2, a coarser mesh of k-points may change the gradient by up to a quarter, or by 0.04 × 10²¹ V/m² where it is small."]}, "run_times": {"this_property": ["r²SCAN single point with electric field gradients, 2 runs (10 atoms): 23 s (1,120 k-points) and 26 s (2,250 k-points) on 16 vCPUs (AMD EPYC)."]}}